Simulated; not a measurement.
{"formula": "Ba2TbSbO6", "space_group": "Fm-3m", "property": "large polarons", "method": {"name": "r²SCAN, by Fröhlich's model and Feynman's solution of it, from the band masses, the Born charges and the vibrations at Γ", "program": "our DFT code", "known_error": "In our tests on six simple semiconductors and halides, the electrons' coupling lay within 20% of the value that follows from measurements in five (listed by Devreese, arXiv:cond-mat/0004497) and was half of it in CuCl (whose measured phonon we took from memory), and holes, edges of d or f bands and compounds of Pb, Bi or Po weren't tested; none of those tests used our PAW files with 4f in the core."}, "notes": ["Spin–orbit coupling is left out. Where an edge is made of the levels of Sb, other than s levels, it can change that carrier's mass severalfold, and the other values change with the mass.", "With 4f held in the core, the band edges are those of the other electrons, and the real crystal may have a 4f level between them.", "Masses are in electron masses, at the polar phonons' energy from each band edge, and α is the Fröhlich coupling. The model leaves out short-range forces, which can trap a carrier whatever its α.", "The remaining notes are on the crystal's structure and ground state.", "Tb is calculated as trivalent, with its 4f electrons held in the core, so their moment and levels are left out. Its PAW file is pslibrary's, regenerated with an added f projector that was set by agreement with VASP.", "Tb's filled 4f level can really lie above the anions' bands, and narrow the gap greatly.", "The gap in r²SCAN is usually too narrow, unless a real 4f level lies inside it.", "The ground state's values with spin–orbit coupling are our DFT code's without it, plus the changes that VASP finds in r²SCAN, since our DFT code can't add it with our PAW files that hold 4f electrons in the core."], "caution": "Some of these results are doubtful; see the notes after them.", "values": {"electron_frohlich_coupling": null, "electron_polaron_binding_meV": null, "electron_polaron_mass_m_e": null, "hole_frohlich_coupling": null, "hole_polaron_binding_meV": null, "hole_polaron_mass_m_e": null, "mean_longitudinal_polar_phonon_meV": null}, "structure": {"cell": {"a": 8.458}, "sites": [["Ba", "8c", 0.25, 0.25, 0.25], ["Tb", "4a", 0, 0, 0], ["Sb", "4b", 0.5, 0.5, 0.5], ["O", "24e", 0.2646, 0, 0]], "relaxed_in": "r²SCAN", "starting_structure": "a measured one from the Crystallography Open Database"}, "ground_state": {"method": "r²SCAN", "program": "our DFT code", "energy_above_hull_meV_per_atom": 0, "magnetic_order_without_4f_moments": "none"}, "notes_on_the_results": {"notes": ["A vibration at Γ is too near zero to tell whether the crystal would distort. It lies at 29i cm⁻¹, and its kinetic energy is 100% O.", "ε∞ is 3.98. What follows is for the undistorted crystal, and leaves out any vibration that stays imaginary with the long wave's own field. By the others, 1/ε∞ − 1/ε₀, as a mean over directions, is 0.207. The longitudinal polar modes that screen most lie between 30 and 88 meV. Of all this, only ε∞ counts as a value.", "Electrons, at Γ: the conductivity mass is 0.40, and α uses ⟨√m⟩² = 0.40. Summed over the polar modes, α is 2.15, and with a mean phonon of 54 meV the length √(ħ/2mω) is 13.3 Å. The polaron is bound by 120 meV, and its mass is 0.61. None of these numbers for the electrons counts as a value, since the crystal may distort.", "Holes, at Γ: the conductivity mass is 2.1, and α uses ⟨√m⟩² = 2.1, over 3 bands. Summed over the polar modes, α is 4.91, and with a mean phonon of 54 meV the length √(ħ/2mω) is 5.8 Å. The polaron is bound by 286 meV, and its mass is 9.2. The bands' mixing, which is left out, would make the polaron heavier. By direction and band, the masses run from about 1.0 to 16 or more, so one mass stands for them only roughly. So heavy a carrier, with so short a length, may really be a small polaron, which this model doesn't describe. None of these numbers for the holes counts as a value, since the crystal may distort."]}, "run_times": {"this_property": ["Our DFT code, r²SCAN DFPT Γ-point phonons, permittivity and Born charges with their ground state (10 atoms, 4×4×4 k-mesh, 4×4×4 k-mesh for the field's response in a reduced basis, 8×8×8 k-mesh for the sum of the electric susceptibility): 2.5 min on 4 vCPUs (AMD EPYC).", "Our DFT code, r²SCAN single point with band energies (10 atoms, 4×4×4 k-mesh, bands at 49 k-points): 9 s on 4 vCPUs (AMD EPYC).", "Together these used 11 vCPU-minutes."]}}